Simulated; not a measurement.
{"formula": "Na3NdBi2S6", "space_group": "C2/m", "property": "refractive index and optical absorption", "method": {"name": "r²SCAN by independent particles, moved to HSE06's gap, without excitons, local fields, phonons or spin–orbit coupling", "program": "Our DFT code (and our DFT code for the ground state's spin–orbit coupling)", "known_error": "We have no test with 4f electrons held in the core, and in our tests on 54 other crystals with direct gaps over 1.2 eV, it missed the refractive index measured below the gap by 3% on average."}, "notes": ["If p, d or f levels of Bi form a band edge, spin–orbit coupling mixes them, which can brighten a weak or forbidden transition, though not one that parity forbids. The 4f electrons of Nd are held in the core, so every transition from or to them is missing, and the real crystal can absorb light below these onsets.", "The onsets share the error of HSE06's gap. In our tests on 56 compounds of Tl, Pb or Bi, HSE06 without spin–orbit coupling missed the measured gap by 0.5 eV on average, and was usually too wide.", "Coordinates of k are in the reciprocal axes of the conventional cell.", "The remaining notes are on the crystal's structure and ground state.", "Nd is calculated as trivalent, with its 4f electrons held in the core, so their moment and levels are left out. Its PAW file is pslibrary's, regenerated with an added f projector that was set by agreement with VASP.", "Without spin–orbit coupling, the gap in r²SCAN of a compound of Pb, Bi or Po can be far wider than the real one, as it is in PbTe and Bi₂Te₃.", "With spin–orbit coupling a gap in r²SCAN is usually too narrow, so it needn't be nearer the real one than the gap without."], "values": {"refractive_index_at_long_wavelengths": 2.64, "electronic_permittivity": 6.96, "refractive_index_at_589_nm": 2.87, "refractive_index_at_589_nm_by_polarisation": {"perpendicular to the ab plane": 2.69, "along a": 2.96, "along b": 2.96}, "birefringence_at_long_wavelengths": 0.194, "birefringence_at_589_nm": 0.265, "abbe_number": 8.8, "onset_of_direct_absorption_at_1_per_μm_eV": 3.3, "onset_above_band_gap_eV": 0.41, "onset_of_direct_absorption_at_10_per_μm_eV": 3.41, "direct_absorption_at_589_nm_per_μm": 0, "efficiency_of_an_ideal_solar_cell_0.5_μm_thick_by_direct_absorption_percent": 2.3}, "structure": {"cell": {"a": 7.06, "b": 12.228, "c": 7.098, "beta": 109.32}, "sites": [["Na", "2a", 0, 0, 0], ["Na", "4g", 0, 0.3301, 0], ["Nd", "2d", 0, 0.5, 0.5], ["Bi", "4h", 0, 0.1664, 0.5], ["S", "4i", 0.2442, 0, 0.7383], ["S", "8j", 0.2464, 0.3324, 0.737]], "relaxed_in": "r²SCAN", "starting_structure": "a calculated one from the Alexandria database"}, "ground_state": {"method": "r²SCAN", "program": "Our DFT code, and our DFT code for spin–orbit coupling", "energy_above_hull_meV_per_atom": 0, "magnetic_order_without_4f_moments": "none"}, "notes_on_the_results": {"notes": ["Every transition is moved up by 0.33 eV, which makes the least direct gap 3.06 eV, as in HSE06. The band gap in HSE06 is 2.89 eV, and without phonons nothing is absorbed between the two.", "The transition across r²SCAN's least direct gap, at a point near k = (0.06, 0, 0.28), is weak: its Kane energy 2|p|²/m is 0.10 eV, as a mean over polarisations. The first transition at that point whose mean Kane energy is 1 eV or more lies 0.92 eV higher.", "The polarisations' onsets lie close together: their spread, from where one reaches 1 per μm to where all do, is 0.07 eV.", "Up to 10 eV, the mean ε₂, smoothed by 0.1 eV, has peaks of 18 at 4.5 eV, 7.2 at 7.2 eV and 3.6 at 9.2 eV.", "The mean indices, the absorption, its onsets and the efficiency are from n and k averaged over the three principal polarisations, whose permittivities are the eigenvalues of the complex tensor. The electronic permittivity is the mean of those eigenvalues in the static limit, and so needn't be the mean index squared.", "Sunlight (AM1.5G) offers 2.5 mA/cm² above the band gap of 2.89 eV, of which a film 500 nm thick on a mirror, with no reflection at its front, absorbs 1.0 by direct transitions. With only the radiative loss of a perfect absorber with that gap, a film's efficiency would be 2.3%.", "Spin–orbit coupling, which is left out, narrows the least direct gap by an estimated 0.68 eV, and may move the onsets by as much. The Abbe number would be lower, with the edge so near to blue light. A solar cell's efficiency could be far from this one. That estimate is from r²SCAN's gaps with and without the coupling, in our DFT code.", "The remaining notes are on the crystal's structure and ground state.", "The earlier builds can't add it with PAW files that hold 4f electrons in the core. The two runs' gaps are 1.90 eV with the coupling and 2.58 eV without it, and the gap that is given adds that change to the ground state's own."]}, "run_times": {"this_property": ["Our DFT code, HSE06 single point with band energies (12 atoms, 36 k-points, bands at 8 k-points): 2.1 min on 16 vCPUs (Intel Xeon).", "Our DFT code, r²SCAN single point with independent-particle optics (12 atoms, 4×4×4 k-mesh, 111 bands, k·p interpolation between the k-points): 1.7 min on 4 vCPUs (Intel Xeon).", "Our DFT code, r²SCAN single point with independent-particle optics (12 atoms, 4×4×4 k-mesh, 1 k-point for the optics, 29 empty bands): 36 s on 4 vCPUs (Intel Xeon).", "Together these used 43 vCPU-minutes."]}}